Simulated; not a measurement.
{"formula": "CaGdAlO4", "space_group": "I4mm", "property": "effective masses", "method": {"name": "r²SCAN without spin–orbit coupling or phonons, as the bare bands' conductivity masses, averaged over each edge's carriers at 300 K", "program": "The DFT code and BoltzTraP2 26.3.1", "known_error": "We have no test on magnets, whose masses depend strongly on the functional."}, "notes": ["A carrier's mass is the harmonic mean over directions.", "The distance to the next band is the least at one k-point, among the states within 0.1 eV of the edge.", "Spin–orbit coupling on its heavy atoms can change the masses markedly.", "The moments are held in their order, which a real crystal may have lost at 300 K. Another order, even of nearly the same energy, can halve or double a heavy mass.", "Values are capped at 50 mₑ. A heavier mass is only rough, and the interpolation's noise can make it far too light.", "The remaining notes are on the crystal's structure and ground state.", "The gap in r²SCAN is typically 20 to 30% too narrow, by our tests.", "r²SCAN can choose the wrong magnetic order, or give one to a crystal that really has none."], "values": {"electron_mass_mₑ": 0.9, "electron_masses_by_direction_mₑ": {"in the ab plane": 0.81, "along c": 1.2}, "electron_density_of_states_mass_mₑ": 0.86, "effective_density_of_conduction_states_at_300_K_per_cm3": 2e+19, "distance_to_the_next_conduction_band_of_its_spin_eV": 0.52, "hole_mass_mₑ": 1.3, "hole_masses_by_direction_mₑ": {"in the ab plane": 0.87, "along c": "over 50"}, "hole_density_of_states_mass_mₑ": 3.3, "effective_density_of_valence_states_at_300_K_per_cm3": 1.5e+20, "distance_to_the_next_valence_band_of_its_spin_eV": 0.11}, "structure": {"cell": {"a": 3.654, "c": 11.917}, "sites": [["Ca", "2a", 0, 0, 0], ["Gd", "2a", 0, 0, 0.2848], ["Al", "2a", 0, 0, 0.6364], ["O", "2a", 0, 0, 0.4748], ["O", "2a", 0, 0, 0.8104], ["O", "4b", 0, 0.5, 0.1471]], "relaxed_in": "r²SCAN", "starting_structure": "a calculated one from the Materials Project"}, "ground_state": {"method": "r²SCAN", "program": "dft", "energy_above_hull_meV_per_atom": 5, "magnetic_order": "antiferromagnetic"}, "notes_on_the_results": {"notes": ["Holes: 0.87 mₑ in the ab plane and over 1900 along c, with a harmonic mean of 1.31. Their density-of-states mass, with all bands and valleys, is 3.32 mₑ. At the edge's own wavevector, the next band of its spin lies 0.22 eV lower. Among the states within 0.1 eV of the edge, that vertical distance falls to about 0.11 eV.", "The magnetic cell is twice as large as the crystal's primitive cell. That folds the bands, so the next band can be the same one, brought from another wavevector."]}, "run_times": {"this_property": ["r²SCAN single point with band energies, 5 runs (14 atoms, 256 k-points, spin-polarised): from 14 s (bands at 69 k-points) to 83 s (bands at 320 k-points) on 16 vCPUs, summing to 4.5 min.", "BoltzTraP2, band interpolation and Boltzmann transport (14 atoms, 12 bands, 476 irreducible k-points): 12 s on 4 vCPUs (AMD EPYC).", "Together these used 74 vCPU-minutes."]}}